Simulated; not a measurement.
{"formula": "Zn2Fe3RhO8", "space_group": "R-3m", "property": "surface energy and band edges", "of": {"face": "(0 0 0 1)", "terminations": ["3 O, with Zn at 0.70 Å beneath it as cut", "O, with 3 Fe at 1.07 Å beneath it as cut"]}, "method": {"name": "r²SCAN+U (U = 2.5 eV on Fe) on a slab", "program": "dft"}, "notes": ["The cut parts a slightly buckled plane of atoms, and a face that ends in the whole plane can have very different values.", "The cut breaks 19.3 Fe–O (2.03 Å) and 3.2 Zn–O (1.95 Å) bonds per nm², for the two new faces together.", "The slab's two sides differ, so its energy and stress are their means, and any pair of numbers is in the order of the terminations.", "With a U, the d or f electrons at a face may have several states, and no other was sought.", "The slab is bare and stoichiometric. A learned potential (PET-OMat) chose its cut.", "The remaining notes are on the crystal's structure and ground state.", "In our tests on oxides, the gap in r²SCAN with a U missed measured ones by 0.5 eV on average, and was about as often too wide as too narrow.", "r²SCAN+U can choose the wrong magnetic order, or give one to a crystal that really has none."], "caution": "Some of these results are doubtful; see the notes after them.", "structure": {"cell": {"a": 5.986, "c": 14.63}, "sites": [["Zn", "6c", 0, 0, 0.373], ["Fe", "9d", 0.5, 0, 0.5], ["Rh", "3a", 0, 0, 0], ["O", "6c", 0, 0, 0.2395], ["O", "18h", 0.155, 0.845, 0.0874]], "relaxed_in": "r²SCAN+U (U = 2.5 eV on Fe)", "starting_structure": "a guess, made by putting other elements into another crystal's structure, and relaxing or resizing it with learned potentials", "slab": {"atoms": 84, "thickness_A": 29.3, "surface_cell": {"a": 5.99, "b": 5.99, "gamma": 120.0}}}, "values": {"mean_surface_energy_J_per_m2": null, "ionisation_energy_eV": null, "electron_affinity_eV": null}, "ground_state": {"method": "r²SCAN+U", "program": "dft", "energy_above_hull_meV_per_atom": 0, "magnetic_order": "antiferromagnetic"}, "notes_on_the_results": {"notes": ["Those differ slightly, which adds to the error of any difference between the runs, and can by itself fail a check.", "As cut, the slab has an electric field inside, from a polar cut or from charge that passes between its sides, and it wasn't relaxed. Another termination of this face needn't have one. Such a field tilts a slab's levels, and makes its energy depend on its thickness. So its figures are unreliable, and none is given as a value."], "on_the_method": {"known_error": "None applies, since it gives no value."}}, "run_times": {"this_property": ["The learned potential PET-OMat, first guess at the structure, which DFT may not use (28 atoms): 15 s on 4 vCPUs (AMD EPYC).", "The learned potential PET-OMat, screening and relaxations of candidate slabs, 4 runs: from 52 s (at most 96 atoms, 1 face) to 11 min (at most 200 atoms, 8 faces) on 16 vCPUs (AMD EPYC), summing to 18 min.", "r²SCAN+U single point, 17 runs (spin-polarised): from 39 s (28 atoms, 120 k-points) to 39 min (140 atoms, 50 k-points, cell with vacuum) on 16 vCPUs (AMD EPYC), summing to 2.2 h.", "r²SCAN+U single point, 3 runs (28 atoms, spin-polarised): from 48 s to 68 s (both of those: 48 k-points) on 4 vCPUs (AMD EPYC), summing to 2.9 min.", "r²SCAN+U single point, 3 runs (140 atoms, spin-polarised, cell with vacuum): from 17 min (60 k-points) to 31 min (50 k-points) on 32 vCPUs (AMD EPYC), summing to 69 min.", "r²SCAN+U relaxation in a fixed cell, 5 runs (spin-polarised, cell with vacuum): from 51 s (56 atoms, 9 k-points, 5 steps) to 6.5 min (84 atoms, 28 k-points, 3 steps) on 16 vCPUs (AMD EPYC), summing to 19 min.", "r²SCAN+U relaxation in a fixed cell (140 atoms, 28 k-points, spin-polarised, cell with vacuum, 4 steps): 9.4 min on 32 vCPUs (AMD EPYC).", "r²SCAN+U single point with band energies (140 atoms, 15 k-points, bands at 18 k-points, spin-polarised, cell with vacuum): 12 min on 16 vCPUs (AMD EPYC).", "r²SCAN+U single point with band energies (28 atoms, 36 k-points, bands at 1 k-point, spin-polarised): 24 s on 4 vCPUs (AMD EPYC).", "r²SCAN+U single point with band energies (140 atoms, 60 k-points, bands at 18 k-points, spin-polarised, cell with vacuum): 24 min on 32 vCPUs (AMD EPYC).", "HSE06 single point with band energies (28 atoms, 36 k-points, bands at 2 k-points, spin-polarised): 79 s on 16 vCPUs (AMD EPYC).", "HSE06 single point, 3 runs (spin-polarised, cell with vacuum): from 20 min (84 atoms, 6 k-points) to 29 min (56 atoms, 16 k-points) on 16 vCPUs (AMD EPYC), summing to 74 min.", "r²SCAN+U relaxation in a fixed cell, with its SCF unconverged (56 atoms, 49 k-points, spin-polarised, cell with vacuum): 13 min on 16 vCPUs (AMD EPYC).", "r²SCAN+U relaxation in a fixed cell (56 atoms, 49 k-points, spin-polarised, cell with vacuum, 4 steps): 34 min on 32 vCPUs (AMD EPYC).", "r²SCAN+U relaxation in a fixed cell (84 atoms, 49 k-points, spin-polarised, cell with vacuum, 5 steps): 61 min on 16 vCPUs (AMD EPYC).", "r²SCAN+U single point, 3 runs (spin-polarised, cell with vacuum): from 1.9 min (56 atoms, 16 k-points) to 31 min (84 atoms, 100 k-points) on 16 vCPUs (AMD EPYC), summing to 41 min.", "r²SCAN+U single point with band energies (84 atoms, 100 k-points, bands at 12 k-points, spin-polarised, cell with vacuum): 41 min on 16 vCPUs (AMD EPYC).", "Together these used 181 vCPU-hours.", "These runs were for 6 cuts of its faces together."]}}